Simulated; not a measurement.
{"film": "amorphous In–Ga–Zn oxide (In:Ga:Zn = 1:3:2)", "defect": "an oxygen vacancy", "method": "Plane-wave PAW DFT in VASP 6.6.1, with the potentials In_d, Ga_d_GW, Zn, O and H, at 450 eV, in a periodic amorphous cell of about 72 metal atoms, made self-consistent at the one k-point (¼, ¼, ¼). Each run begins with a rough one in PBEsol, which in a charged cell gives a BRMIX warning, as it starts from neutral atoms. Every run is a single point at a structure that r²SCAN relaxed in our DFT code, in a cell that a learned potential had quenched. A defect's structure is a minimum from a search about one site. It needn't be the lowest there, nor its charge the stable one. The cell has one defect for about 100 O, and a uniform background cancels any charge. Its O are matched to the perfect film's by the least movement, which also names any vacant site, and a distance from the defect is from the nearest of that site and its H. r²SCAN and LAK are meta-GGAs, and HSE06 is a screened hybrid. A quadrupole coupling, as NMR sees it, is C_Q = eQV_zz/h, where V_zz is the largest principal value in size of the electric field gradient at the nucleus, with the atoms at rest and no spin. η is that tensor's asymmetry, from 0 to 1, and near 1 the sign of C_Q means little. Q is 2.85783 for ²H, −25.58 for ¹⁷O, 772 for ¹¹⁵In, 107 for ⁷¹Ga and 122 for ⁶⁷Zn, in mb (Pyykkö, Mol. Phys. 116, 1328, 2018), the last good to 8%. The cores are frozen, so their polarisation is left out. The atoms described are any H, any hydroxyl's O, the nearest metal to any H on metal and, where electrons are trapped, the nearby metal or pair of metals whose spheres gain most s electrons in r²SCAN. Beside an H, those must also match the metals that hold the electrons in our DFT code. If that leaves no O or no metal, the most changed one is added, which is that within 4 Å whose 1s level the defect moves most, up or down. In, Ga and Zn count as bonded to O within 2.65, 2.35 and 2.5 Å, and to H within 2.45, 2.2 and 2.25, and H to O within 1.3.", "film's_making": "The film is modelled by 8 cubic, periodic and stoichiometric cells of 168 atoms, with no surface and no hydrogen of their own. A learned potential cooled each from a melt, at 10 K/ps from 1,900 to 700 K, at no pressure. r²SCAN relaxed the cells to zero pressure, though a cube keeps a shear stress of about 1 GPa, and aged them: it put a vacancy (neutral, and +2) or a proton at each O, or a hydride beside each metal atom, relaxed, undid that and relaxed again, and kept any form that was over 0.04 eV lower with no O–O or metal–metal bond. A wider search can still find lower ones. A sputtered or ALD film isn't made so, and its structure may differ.", "known_errors": "Against PySCF's r²SCAN with all electrons in 11 small molecules, the gradients at In, Ga and Zn were on average 10 to 12% too small with the usual potentials, and 2 to 4% with semicore ones, which free the next s and p shells. With either they were about 4% too small at O, and 3% too large at H. In four cells of amorphous InGaZnO₄, semicore potentials raised In's by 10%, Ga's by 9% and Zn's by 4%. No value here is corrected for that. In five defects' cells with the usual potentials, a cutoff of 600 eV or four k-points moved an element's in r²SCAN by under 1% on average. No larger cell was tried, and no second code has repeated a film.", "lab_check": "Against seven measured couplings of Zn, Ga and O in crystalline oxides and hydroxides, r²SCAN's median miss was 20%, which misses our bar of 15%, LAK's 20% and HSE06's 18%. r²SCAN's were 20 to 26% too small at three Ga, 43% at the one Zn, and up to 17% too large at three O. With semicore potentials, which we tried afterwards, its median miss was 18%. We found none at In or H, or in a film.", "series": "Quadrupole couplings: oxygen vacancies in amorphous In–Ga–Zn oxide (In:Ga:Zn = 1:3:2)", "cell": {"name": "cell 7, site 80", "atoms_with_no_defect": "In12 Ga36 Zn24 O96", "side_Å": 12.93, "film's_density_g/cm³": 5.48}, "charge": "0", "metals_about_the_vacant_site_in_the_perfect_film": "In2Ga", "atoms_within_4_Å_of_the_defect_or_described_below,_by_their_numbers_in_this_cell,_xyz_in_Å": "the vacant site: 0.00 0.00 0.00; In 8: 0.11 -1.15 -0.69; In 6: -0.20 1.73 -0.34; O 136: -1.79 -1.10 1.75; O 104: 0.83 -2.42 1.09; Ga 16: -0.16 -1.60 2.41; O 142: 1.46 1.94 -1.67; O 78: 2.00 -1.21 -1.89; O 85: -1.58 2.48 1.08; O 98: -0.97 -2.83 -1.19; O 123: -0.38 -0.31 -3.22; O 99: -1.56 2.05 -2.06; Zn 59: 1.31 0.56 -3.02; O 132: 3.10 0.99 0.81; O 114: 0.65 -0.31 3.35; O 105: 1.08 3.09 1.04; Zn 60: 3.34 -0.17 -0.86; Ga 35: -2.00 0.44 -2.80; O 152: -3.00 -0.77 -1.80; Zn 54: -0.23 2.68 2.59", "nuclei": [{"nucleus": "¹⁷O of atom 123", "is": "the most changed O within 4 Å", "neighbours_(and_how_many_O_each_metal_has)": "Ga at 1.84 Å (4 O), Zn at 1.90 Å (4 O), Zn at 1.91 Å (4 O)", "from_the_defect_Å": 3.25, "in_the_perfect_film": "Ga at 1.86 Å (4 O), Zn at 1.95 Å (4 O), Zn at 1.97 Å (4 O), In at 2.32 Å (6 O)", "moved_from_there_Å": 0.2, "in_the_perfect_film_in_r²SCAN": {"C_Q_MHz": -2.19, "η": 0.84}, "C_Q_MHz": {"r²SCAN": 3.74, "LAK": 3.44, "HSE06": 3.89}, "η": {"r²SCAN": 0.6, "LAK": 0.64, "HSE06": 0.6}}, {"nucleus": "¹¹⁵In of atom 8", "is": "a metal with a share of the trapped electrons", "neighbours": "O at 2.06, 2.24 and 2.30 Å; nearest metal In at 2.91 Å", "from_the_defect_Å": 1.34, "in_the_perfect_film": "O at 2.05, 2.07, 2.15, 2.26, 2.32 and 2.39 Å; nearest metal Ga at 2.98 Å", "moved_from_there_Å": 0.74, "s_electrons_gained_in_r²SCAN": 0.17, "in_the_perfect_film_in_r²SCAN": {"C_Q_MHz": 246, "η": 0.84}, "C_Q_MHz": {"r²SCAN": -412, "LAK": -422, "HSE06": -434}, "η": {"r²SCAN": 0.29, "LAK": 0.29, "HSE06": 0.29}}, {"nucleus": "¹¹⁵In of atom 6", "is": "a metal with a share of the trapped electrons", "neighbours": "O at 2.12, 2.14, 2.21 and 2.33 Å; nearest metal In at 2.91 Å", "from_the_defect_Å": 1.77, "in_the_perfect_film": "O at 2.07, 2.07, 2.09, 2.15 and 2.23 Å; nearest metal Zn at 3.08 Å", "moved_from_there_Å": 0.32, "s_electrons_gained_in_r²SCAN": 0.08, "in_the_perfect_film_in_r²SCAN": {"C_Q_MHz": -223, "η": 0.32}, "C_Q_MHz": {"r²SCAN": -193, "LAK": -186, "HSE06": -204}, "η": {"r²SCAN": 0.74, "LAK": 0.86, "HSE06": 0.75}}], "other_atoms_within_4_Å": {"columns": "the atom (and its neighbours), its distance from the defect in Å, C_Q in MHz in the perfect film in r²SCAN, the same here in r²SCAN, LAK and HSE06, and η here in r²SCAN", "rows": ["O 136 (In2Ga) 2.73 4.71 2.78 2.60 2.91 0.82", "O 104 (InGa2) 2.78 5.59 5.72 5.35 5.93 0.68", "Ga 16 (4 O) 2.89 17.1 26.0 26.2 27.0 0.45", "O 142 (InGaZn) 2.94 5.12 4.64 4.27 4.85 0.62", "O 78 (InGaZn2) 3.01 -3.08 -3.65 -3.45 -3.79 0.65", "O 85 (InGaZn) 3.14 3.90 -4.49 -4.23 -4.67 0.52", "O 98 (InGaZn) 3.22 3.55 4.54 4.20 4.73 0.75", "O 99 (InGa2) 3.30 5.65 5.62 5.17 5.87 0.41", "Zn 59 (4 O) 3.34 29.6 30.4 31.2 31.2 0.55", "O 132 (Ga2Zn) 3.35 5.43 5.02 4.65 5.22 0.38", "O 114 (Ga2) 3.43 5.93 -4.85 -4.58 -5.03 0.65", "O 105 (In2GaZn) 3.43 -2.77 -2.75 -2.59 -2.88 0.49", "Zn 60 (4 O) 3.45 24.3 23.3 23.6 23.6 0.19", "Ga 35 (4 O) 3.47 11.2 9.6 9.6 10.0 0.35", "O 152 (Ga2Zn) 3.58 5.78 5.33 5.03 5.48 0.72", "Zn 54 (4 O) 3.73 21.5 28.1 28.7 28.6 0.64"]}, "run_times": ["r²SCAN ground state, with core levels and field gradients, in VASP, 2 runs (167 to 168 atoms): 778 to 904 s each on 16 vCPUs (Intel Xeon).", "LAK ground state, with core levels and field gradients, in VASP (167 atoms): 1,133 s on 16 vCPUs (AMD EPYC).", "HSE06 ground state, with core levels and field gradients, in VASP (167 atoms): 3,560 s on 16 vCPUs (AMD EPYC)."]}